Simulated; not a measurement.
{"formula": "Pb4La2O7", "space_group": "P-1", "property": "one free layer's structure and bands, and the energy to peel it off the crystal", "method": {"name": "r²SCAN+rVV10, with HSE06 for the gap that is marked so", "program": "dft", "known_error": "In our tests its exfoliation energies lay within the wide scatter of measurements for three crystals and 35% under the one measurement for a fourth, the gaps of 11 monolayers were on average a fifth narrower than tunnelling spectra give on a substrate (which itself narrows them), and the ionisation energies of three dichalcogenides were within 0.15 eV of the usual values on a substrate, so that with the narrow gaps their affinities came out 0.4 to 0.6 eV too large, while wide-gap BN's ionisation energy was 1.5 eV too small. Those tests were all without HSE06."}, "notes": ["Here k is in the reciprocal vectors of the layer's cell.", "The layer's other figures leave out spin–orbit coupling.", "The layer was relaxed with about 14 Å of vacuum between its images, keeping its symmetry, and wasn't tested for distortions or unstable vibrations. Its cell is converged to about 0.3% by its stress, with any steps made between relaxations in fixed cells.", "The space group and the ground state are the bulk crystal's, as are the sizes of the errors in the later notes, though their warnings about the method hold for the layer too.", "The remaining notes are on the crystal's structure and ground state.", "The gap in r²SCAN+rVV10 is typically 20 to 30% too narrow, by our tests."], "caution": "Some of these results are doubtful; see the notes after them.", "values": {"exfoliation_energy_meV_per_Å2": 20.3, "exfoliation_energy_meV_per_atom": 41, "layer_band_gap_eV": 3.03, "layer_gap_is_direct": true, "layer_valence_top_at": "a point near k = (0.14, 0.11)", "layer_conduction_bottom_at": "a point near k = (0.14, 0.11)", "layer_band_gap_hse06_eV": 3.56, "layer_band_gap_with_spin_orbit_eV": 2.87, "layer_ionisation_energy_eV": 5.03, "layer_electron_affinity_eV": 2.0, "layer_magnetic_order": "none", "layer_thickness_between_outermost_nuclei_Å": 6.7, "layer_strain_when_freed_percent": {"least": -0.1, "greatest": 0.4}, "layer_spacing_in_the_crystal_Å": 9.68, "shortest_contact_between_layers_Å": 3.48}, "structure": {"free_layer": {"layer_group_in_its_standard_setting": "p-1", "cell": {"a": 7.702, "b": 7.712, "gamma": 118.17}, "columns": ["element", "x", "y", "height_Å"], "atoms": [["Pb", 0.7913, 0.9545, -3.348], ["Pb", 0.3394, 0.4119, -3.273], ["Pb", 0.8297, 0.438, -3.022], ["Pb", 0.3087, 0.922, -3.018], ["Pb", 0.6913, 0.078, 3.018], ["Pb", 0.1703, 0.562, 3.022], ["Pb", 0.6606, 0.5881, 3.273], ["Pb", 0.2087, 0.0455, 3.348], ["La", 0.0077, 0.2472, -0.32], ["La", 0.4964, 0.7489, -0.307], ["La", 0.5036, 0.2511, 0.307], ["La", 0.9923, 0.7528, 0.32], ["O", 0.6222, 0.1257, -2.958], ["O", 0.0244, 0.3, -2.835], ["O", 0.4428, 0.7244, -2.828], ["O", 0.8429, 0.9035, -1.24], ["O", 0.3596, 0.3912, -1.115], ["O", 0.8267, 0.4401, -0.847], ["O", 0.3069, 0.926, -0.837], ["O", 0.6931, 0.074, 0.837], ["O", 0.1733, 0.5599, 0.847], ["O", 0.6404, 0.6089, 1.115], ["O", 0.1571, 0.0964, 1.24], ["O", 0.5572, 0.2756, 2.828], ["O", 0.9756, 0.6999, 2.835], ["O", 0.3778, 0.8743, 2.958]], "relaxed_in": "r²SCAN+rVV10"}, "bulk_crystal": {"cell": {"a": 7.681, "b": 7.69, "c": 10.159, "alpha": 72.51, "beta": 84.32, "gamma": 62.06}, "sites": [["Pb", "2i", 0.1349, 0.0562, 0.1614], ["Pb", "2i", 0.1709, 0.5573, 0.1882], ["Pb", "2i", 0.3155, 0.3972, 0.846], ["Pb", "2i", 0.351, 0.9262, 0.8129], ["La", "2i", 0.0016, 0.2623, 0.4675], ["La", "2i", 0.4898, 0.7623, 0.4658], ["O", "2i", 0.0372, 0.3507, 0.2051], ["O", "2i", 0.1334, 0.9408, 0.3862], ["O", "2i", 0.1436, 0.2431, 0.8048], ["O", "2i", 0.1873, 0.463, 0.4138], ["O", "2i", 0.3336, 0.0221, 0.5878], ["O", "2i", 0.3522, 0.5415, 0.6286], ["O", "2i", 0.454, 0.9278, 0.2037]], "relaxed_in": "r²SCAN+rVV10", "starting_structure": "a measured one from the Crystallography Open Database"}}, "ground_state": {"method": "r²SCAN+rVV10", "program": "dft", "energy_above_hull_meV_per_atom": 0, "magnetic_order": "none"}, "notes_on_the_results": {"notes": ["Where the edges lie is less sure than the gap, since other valleys may come close.", "In HSE06, by the DFT code, at the same positions and without spin–orbit coupling, the layer's gap is 3.56 eV, direct or nearly so. The crystal's gap in HSE06 is 3.13 eV.", "In the DFT code's r²SCAN+rVV10, the layer's gap is 2.87 eV with spin–orbit coupling and 3.03 eV without.", "The shortest contact between the crystal's layers is Pb–O, which may be partly a chemical bond, unlike those in the van der Waals crystals of our tests."]}, "run_times": {"this_property": ["r²SCAN+rVV10 single point, 12 runs (26 atoms): from 8 s (9 k-points, cell with vacuum) to 14 s (3×3×3 k-mesh) on 16 vCPUs (AMD EPYC), summing to 2.2 min.", "r²SCAN+rVV10 relaxation in a fixed cell, 5 runs (26 atoms, 9 k-points, cell with vacuum): from 13 s to 20 s (both of those: 5 steps) on 16 vCPUs (AMD EPYC), summing to 85 s.", "r²SCAN+rVV10 single point with band energies, 4 runs (26 atoms, 9 k-points, cell with vacuum): from 22 s (bands at 17 k-points) to 55 s (bands at 57 k-points) on 16 vCPUs (AMD EPYC), summing to 2.5 min.", "HSE06 single point with band energies, 2 runs (26 atoms): 31 s (18 k-points, bands at 2 k-points) and 33 s (9 k-points, bands at 1 k-point, cell with vacuum) on 32 vCPUs (AMD EPYC).", "r²SCAN+rVV10+SOC single point with band energies, 2 runs (26 atoms, 9 k-points, cell with vacuum): 38 s (with a search for the band edges over many further k-points) and 50 s (bands at 14 k-points) on 16 vCPUs (AMD EPYC).", "Together these used 2.6 vCPU-hours."]}}